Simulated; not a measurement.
{"formula": "Ca3Fe2Si3O12", "space_group": "Ia-3d", "property": "relaxed structure and ground state", "method": {"name": "PBE+D3", "program": "dft", "in_general": "The crystal is relaxed with density functional theory in a plane-wave PAW code, using PBE+D3, with spin. That is PBE, a GGA functional, with the D3(BJ) correction for dispersion forces. DFT starts from a learned potential's guess (PET-MAD or PET-OMat) where that lies near the starting structure, and from the starting structure too where the guess goes far. A few collinear magnetic orders are tried wherever a moment survives, and the relaxation keeps the starting symmetry unless such an order lowers it. All this is at 0 K, for perfectly ordered crystals, without zero-point energy, spin–orbit coupling or a Hubbard U."}, "values": {"volume_Å3_per_atom": 11.08, "density_g_per_cm3": 3.81, "formation_energy_eV_per_atom": -2.63, "band_gap_eV": 0.98, "least_direct_gap_eV": 1.0, "magnetic_order": "antiferromagnetic", "net_spin_moment_μB_per_formula_unit": 0.0, "largest_atomic_spin_moment_μB": 3.84}, "structure": {"cell": {"a": 12.102}, "sites": [["Ca", "24c", 0.125, 0, 0.25], ["Fe", "16a", 0, 0, 0], ["Si", "24d", 0.375, 0, 0.25], ["O", "96h", 0.0392, 0.0499, 0.6558]], "relaxed_in": "PBE+D3", "starting_structure": "a measured one from the Crystallography Open Database", "before_relaxation": {"space_group": "Ia-3d", "cell": {"a": 12.064}, "sites": [["Ca", "24c", 0.125, 0, 0.25], ["Fe", "16a", 0, 0, 0], ["Si", "24d", 0.375, 0, 0.25], ["O", "96h", 0.0393, 0.0486, 0.6554]]}}, "measured": ["Measured at an unlisted temperature: a = 12.064 Å (Pilati et al., Acta Crystallographica B, 1996; COD 2101484). The relaxed volume is 0.9% larger. In the measured cell, the relaxed fractional coordinates put every atom within 0.02 Å of its measured place."], "notes_on_the_results": {"notes": ["Relaxed Ca₃Fe₂Si₃O₁₂: space group Ia-3d, 80 atoms in the primitive cell, 11.08 Å³ per atom, 3.81 g/cm³", "Neighbours: Ca has 8 O (4 at 2.37 and 4 at 2.50 Å). Fe has 6 O at 2.04 Å [FeO₆ octahedron]. Si has 4 O at 1.66 Å [SiO₄ tetrahedron, angles 102 to 113°]. O has 1 Si at 1.66 Å, 1 Fe at 2.04 Å (Si–O–Fe 132°) and 2 Ca at 2.37 and 2.50 Å. The shortest Ca–Si distance is 3.03 Å, Ca–Fe 3.38 Å, Fe–Si 3.38 Å, Ca–Ca 3.71 Å and Si–Si 3.71 Å.", "Formation energy: −2.630 eV per atom, from fcc Ca (space group Fm-3m), ferromagnetic bcc Fe (space group Im-3m), Si (space group Fd-3m) and O₂ molecules.", "Magnetism: antiferromagnetic, with no net moment. Spins are opposed in half of the Fe–Fe pairs at 5.24 Å and in all at 6.05 Å. The spins form (111) layers 1.7 Å apart, two up and two down. The moments within atomic spheres, whose radii are about 0.4 of each atom's shortest bond and so grow with it, are Fe ±3.83, O ±0.09 μB.", "This is the lowest state found from 16 collinear starts. On the structure relaxed from parallel spins, rougher runs with fewer k-points give the states these energies in meV per Fe, by the share of Fe–Fe pairs that are opposed: this order (half at 5.24 Å and all at 6.05 Å), −27; half at 5.24 Å and 2/3 at 6.05 Å, −22; 5/8 at 5.24 Å and half at 6.05 Å, −22; all at 5.24 Å and none at 6.05 Å, −21; parallel, 0. With the full k-points, and relaxed only where that promised a gain, this state lies 27 meV per Fe below parallel spins. This order promised next to none, so its structure is the one to which the parallel start relaxed. The list leaves out further states, from −21 up.", "Band gap (PBE+D3): 0.98 eV, indirect. The least direct gap is 1.00 eV. That is in the zone of the magnetic cell, which is twice as large as the crystal's primitive cell and folds its bands."]}, "run_times": {"this_calculation": ["The learned potential PET-OMat, first guess at the structure, which DFT may not use (80 atoms): 8 s on 4 vCPUs (Intel Xeon).", "PBE+D3 single point, 21 runs (spin-polarised): from 12 s (80 atoms, 3×3×3 k-mesh) to 99 s (80 atoms, 3×3×3 k-mesh, light settings) on 16 vCPUs, summing to 13 min.", "PBE+D3 single point (80 atoms, 3×3×3 k-mesh, light settings): 17 s on 4 vCPUs (AMD EPYC).", "PBE+D3 relaxation (80 atoms, 3×3×3 k-mesh, spin-polarised, 6 steps): 25 s on 16 vCPUs (AMD EPYC).", "PBE+D3 single point with band energies, 2 runs (160 atoms, 32 k-points, spin-polarised): 11 min (bands at 17 k-points) and 33 min (bands at 26 k-points) on 16 vCPUs (Intel Xeon).", "s-dftd3, D3 dispersion energies at several volumes (80 atoms): 1 s on 4 vCPUs (AMD EPYC).", "Together these used 15 vCPU-hours."]}}